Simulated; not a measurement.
{"title": "Sn (adatom) + Si (top layer) → Sn (top layer) + Si (adatom), on Si(001)-2×1, strained by +1.5% in its plane, with its path", "sort": "an adatom's exchange into the top layer", "process": "epitaxy on Si from the vapour, or its doping, pretreatment or contamination", "equation": "Sn (adatom) + Si (top layer) → Sn (top layer) + Si (adatom)", "surface": "Si(001)-2×1, strained by +1.5% in its plane: rows of dimers, eight to a cell. It is clean. Before the step it holds one adatom, in the lowest place that was found outside the top layer. The displaced atom ends wherever the lowest path that was found leaves it, which needn't be its own lowest place.", "series": [{"series": "an adatom's exchange into the top layer, as the dopant changes (crystal: Si; face: (001)-2×1; cover: none; strain: strained by +1.5% in its plane)", "what_changes": "the dopant", "here": "Sn"}, {"series": "an adatom's exchange into the top layer, as the strain changes (dopant: Sn; crystal: Si; face: (001)-2×1; cover: none)", "what_changes": "the strain", "here": "strained by +1.5% in its plane"}], "method": {"slab": "The slab has 7 atomic layers, and was built, before its strain, at the bulk's r²SCAN+rVV10 lattice constants. Its lowest two layers are held, as is the underside's ending of H. The top's reconstruction and cover were chosen, and weren't tested against others. For this record DFT relaxed all but the 64 held atoms of the slab's 145 (SnSi₁₁₂H₃₂), in a periodic cell of 15.61 by 15.61 Å at 90° (2.44 nm²) that is 22.5 Å high.", "dft": "Plane-wave PAW DFT in our DFT code, with a cutoff of 510 eV (around which the plane waves fade out), the single k-point (0.25, 0.25), Gaussian smearing of 0.02 eV and a dipole correction. Structures were converged on r²SCAN+rVV10's own forces, to 0.03 eV/Å unless a doubt says otherwise, by our optimiser, in which a learned potential only chooses the next point. Each energy is then a single point with a search for lower electronic states, magnetic ones included. The values in HSE06-D3(BJ), rev-vdW-DF2 and RPBE are such single points on r²SCAN+rVV10's structures, and not those methods' own minima or saddles. RPBE has no dispersion term, so can put a state that dispersion binds, as it does a large adsorbed molecule, far too high.", "search": "Paths were searched with the potential PET-MAD (PET-MAD-S 1.6, learned from r²SCAN without spin), with D3(BJ) added. It relaxed 28 chains of images to 7 given ends, and found 28 paths, repeats included. DFT's path ran on past the finished exchange, to an end that was little or no lower, and that tail is left out. 6 of the lowest paths were then tried in DFT. The record gives one that runs downhill from the gas if there is one, and otherwise the lowest, preferring those without side reactions. Each saddle has a negative curvature in DFT, and was followed down on both sides. A lower path, or another reaction altogether, may exist.", "zero_point_terms": "They are harmonic, from the vibrations of 6 atoms at and around the reacting bonds, with all the others held. Each is for r²SCAN+rVV10's own states, and needn't suit a method whose value is between others. ", "warnings": "The optimiser's points go through the program's interface for dynamics, which can warn of a trajectory's energy whenever the search jumps to an unrelated structure. A real change of electronic state at a given structure shows against its single point, and is then listed as a doubt."}, "known_errors": ["This sort of step hasn't been checked against measurements. Where 17 of our saddles' energies from the gas were set against experiments, mostly for small molecules on silicon and metals, r²SCAN+rVV10 was off by 0.38 eV on average (70% of their mean size), and too low in 16. On the same structures the error was 0.30 eV (55%) in rev-vdW-DF2, 0.28 eV (51%) in RPBE.", "In 94 random steps of this kind, a second search with two to four times the tries found a path more than 0.1 eV lower, or one with no barrier, in 6, where barriers averaged 1.0 eV. Six slower ones hadn't ended, and neither search can find a mechanism that wasn't among its routes.", "On our structures, mostly of non-metals, VASP's single points repeated 133 of r²SCAN+rVV10's barriers to 0.008 eV on average (1% of their mean size), and 159 reaction energies to 0.012 eV (1%). A finer k-mesh moved such values by under 0.01 eV on average (under 1%), and by 0.17 eV at most.", "Energies are electronic ones, extrapolated to no smearing, with no zero-point, thermal or entropy terms and no spin–orbit coupling. They hold for this slab and coverage, and the slab's size wasn't varied for this case."], "doubts": ["Some of these results are doubtful; see the notes after them."], "reacting_bonds": {"site_and_mechanism": "the Sn adatom takes a top Si atom's place, and pushes it out onto the surface"}, "outcome": "4 saddles were found on the path.", "values": [{"quantity": "barrier", "definition": "The energy of saddle 3 less that of the surface before the step. It's the path's largest rise from a minimum to a later saddle.", "eV": {"r²SCAN+rVV10": 1.13, "HSE06-D3(BJ)": 1.29, "rev-vdW-DF2": 1.12, "RPBE": 1.14}, "agreement": "The slab's 3 methods with dispersion span 0.17 eV, or 15% of r²SCAN+rVV10's value.", "zero_point_term_to_add_eV": {"r²SCAN+rVV10": -0.01}}, {"quantity": "reverse barrier", "definition": "The energy of saddle 3 less that of the path's end. It's the largest such rise on the way back from the path's end.", "eV": {"r²SCAN+rVV10": 0.96, "HSE06-D3(BJ)": 1.09, "rev-vdW-DF2": 0.93, "RPBE": 0.91}, "agreement": "The slab's 3 methods with dispersion span 0.16 eV, or 17% of r²SCAN+rVV10's value.", "zero_point_term_to_add_eV": {"r²SCAN+rVV10": -0.02}}, {"quantity": "reaction energy"}], "rate_constants": {"about": "log₁₀ of rates in s⁻¹ over one saddle at one site, by harmonic transition-state theory. Each takes its method's energies, and r²SCAN+rVV10's quantum vibrations of the atoms that the zero-point terms cover, with those under 50 cm⁻¹ raised to that. The spread is that of the methods with dispersion. It isn't the whole error, since tunnelling, other paths, anharmonic motion and the other atoms' entropy are left out. None is given where a barrier is too low for the theory, or from a molecule that the method binds by under 3kT. They haven't been checked against measurements, and aren't rates of growth or etching.", "tables": [{"of": "From the surface before the step over saddle 3. ", "rates": [{"celsius": 400, "log10_per_second": {"r²SCAN+rVV10": 4.4, "HSE06-D3(BJ)": 3.2, "rev-vdW-DF2": 4.4, "RPBE": 4.3}, "spread_in_decades": 1.2}, {"celsius": 600, "log10_per_second": {"r²SCAN+rVV10": 6.3, "HSE06-D3(BJ)": 5.4, "rev-vdW-DF2": 6.3, "RPBE": 6.2}, "spread_in_decades": 0.9}, {"celsius": 800, "log10_per_second": {"r²SCAN+rVV10": 7.5, "HSE06-D3(BJ)": 6.8, "rev-vdW-DF2": 7.5, "RPBE": 7.5}, "spread_in_decades": 0.7}, {"celsius": 1000, "log10_per_second": {"r²SCAN+rVV10": 8.3, "HSE06-D3(BJ)": 7.7, "rev-vdW-DF2": 8.3, "RPBE": 8.3}, "spread_in_decades": 0.6}]}, {"of": "Backwards from the path's end over saddle 3.", "rates": [{"celsius": 400, "log10_per_second": {"r²SCAN+rVV10": 5.8, "HSE06-D3(BJ)": 4.9, "rev-vdW-DF2": 6.1, "RPBE": 6.2}, "spread_in_decades": 1.2}, {"celsius": 600, "log10_per_second": {"r²SCAN+rVV10": 7.5, "HSE06-D3(BJ)": 6.7, "rev-vdW-DF2": 7.7, "RPBE": 7.8}, "spread_in_decades": 1.0}, {"celsius": 800, "log10_per_second": {"r²SCAN+rVV10": 8.5, "HSE06-D3(BJ)": 7.9, "rev-vdW-DF2": 8.7, "RPBE": 8.8}, "spread_in_decades": 0.8}, {"celsius": 1000, "log10_per_second": {"r²SCAN+rVV10": 9.2, "HSE06-D3(BJ)": 8.7, "rev-vdW-DF2": 9.4, "RPBE": 9.4}, "spread_in_decades": 0.7}]}]}, "notes": ["Where two minima follow each other on the path, the saddle between them wasn't located. They can differ in conformation or in bonding.", "HSE06-D3(BJ)'s values are less sure, since the program warned of the surface before the step, saddle 1, saddle 2, saddle 3, saddle 4 and the path's end (dispersion reference change, gap may close)."], "states": {"about": "All of these are r²SCAN+rVV10's, unless a key names another method. An atom's number is its place in the cell, and a bonded neighbour is any atom within about 1.3 times the sum of the covalent radii, which at a saddle can be a mere contact. Energies count from the surface before the step, with any arriving gas far away. An imaginary wavenumber is from DFT's curvature along a direction that the optimiser's model gave, so its size is a lower limit. Bader's charges are left out where their basins were doubtful, and on a slab with covalent bonds between like atoms, where their signs can mislead. Löwdin's are on another scale, and are too positive by the electrons that their orbitals miss, as their mean shows. Atoms' moments are Hirshfeld's. A slab's gap and edges are those of the whole thin slab at its k-points, surface states and underside included, so they aren't the material's own. Those points omit Γ, so they can overstate even the slab's gap, and serve only to compare states. The dipole is the whole cell's, and is positive where its positive end is on top.", "in_order": [{"state": "the surface before the step", "is": "a minimum", "energy_eV": 0.0, "bonded_neighbours_Å": {"Si16": "Si32 2.40, Si15 2.41, Si28 2.43, Sn145 2.67", "Sn145": "Si16 2.67, Si12 2.70, Si28 2.79"}, "loewdin_charges_e": {"Si16": 0.01, "Sn145": 0.23, "mean of all atoms": 0.04}, "gap_eV": {"r²SCAN+rVV10": 0.36, "HSE06-D3(BJ)": 0.69}, "band_edges_from_the_vacuum_eV": {"r²SCAN+rVV10": {"highest_filled": -5.05, "lowest_empty": -4.69}, "HSE06-D3(BJ)": {"highest_filled": -5.18, "lowest_empty": -4.48}}, "dipole_e_Å": -0.17}, {"state": "the path's start", "is": "a minimum", "energy_eV": 0.0}, {"state": "intermediate 1", "is": "a minimum", "energy_eV": 0.9, "other_bonds_since_the_reactants": "Si32–Sn145 formed, and Si12–Sn145 parted"}, {"state": "saddle 1", "is": "a saddle", "energy_eV": 1.03, "imaginary_wavenumber_per_cm": 46, "bonded_neighbours_Å": {"Si16": "Si15 2.21, Sn145 2.52", "Sn145": "Si16 2.52, Si32 2.75, Si28 2.76"}, "loewdin_charges_e": {"Si16": 0.28, "Sn145": 0.14, "mean of all atoms": 0.04}, "gap_eV": {"r²SCAN+rVV10": 0.5, "HSE06-D3(BJ)": 0.86}, "dipole_e_Å": -0.21, "other_bonds_since_the_reactants": "Si32–Sn145 formed, and Si12–Sn145, Si16–Si28 and Si16–Si32 parted"}, {"state": "intermediate 2", "is": "a minimum", "energy_eV": 0.8, "other_bonds_since_the_reactants": "Si16–Si27, Si16–Si31 and Si32–Sn145 formed, and Si12–Sn145, Si16–Si28 and Si16–Si32 parted"}, {"state": "saddle 2", "is": "a saddle", "energy_eV": 1.11, "imaginary_wavenumber_per_cm": 119, "bonded_neighbours_Å": {"Si16": "Si15 2.22, Si31 2.46, Sn145 2.70", "Sn145": "Si32 2.65, Si16 2.70, Si28 2.74"}, "loewdin_charges_e": {"Si16": 0.18, "Sn145": 0.08, "mean of all atoms": 0.04}, "gap_eV": {"r²SCAN+rVV10": 0.51, "HSE06-D3(BJ)": 0.86}, "dipole_e_Å": -0.25, "other_bonds_since_the_reactants": "Si16–Si31 and Si32–Sn145 formed, and Si12–Sn145, Si16–Si28 and Si16–Si32 parted"}, {"state": "intermediate 3", "is": "a minimum", "energy_eV": 0.98, "other_bonds_since_the_reactants": "Si3–Si16, Si4–Si35, Si16–Si31 and Si32–Sn145 formed, and Si12–Sn145, Si16–Si28 and Si16–Si32 parted"}, {"state": "saddle 3", "is": "a saddle", "energy_eV": 1.13, "imaginary_wavenumber_per_cm": 146, "bonded_neighbours_Å": {"Si16": "Si15 2.24, Si3 2.48, Si31 2.60, Sn145 2.71", "Sn145": "Si32 2.64, Si16 2.71, Si28 2.75"}, "loewdin_charges_e": {"Si16": 0.1, "Sn145": 0.13, "mean of all atoms": 0.04}, "moments_muB": {"cell": 0.0, "Si15": 0.35, "Si7": -0.21, "Si3": -0.13}, "gap_eV": {"r²SCAN+rVV10": 0.12, "HSE06-D3(BJ)": 0.37}, "dipole_e_Å": -0.22, "other_bonds_since_the_reactants": "Si3–Si16, Si4–Si35, Si16–Si31 and Si32–Sn145 formed, and Si12–Sn145, Si16–Si28 and Si16–Si32 parted"}, {"state": "intermediate 4", "is": "a minimum", "energy_eV": 0.62, "other_bonds_since_the_reactants": "Si3–Si16, Si15–Sn145, Si16–Si31 and Si32–Sn145 formed, and Si12–Sn145, Si16–Si28 and Si16–Si32 parted"}, {"state": "saddle 4", "is": "a saddle", "energy_eV": 0.72, "imaginary_wavenumber_per_cm": 151, "bonded_neighbours_Å": {"Si16": "Si15 2.33, Si3 2.35, Si31 2.63, Sn145 3.04", "Sn145": "Si32 2.64, Si15 2.73, Si28 2.80, Si16 3.04"}, "loewdin_charges_e": {"Si16": 0.11, "Sn145": 0.08, "mean of all atoms": 0.04}, "moments_muB": {"cell": 0.0, "Si4": -0.22, "Si16": 0.18, "Si7": -0.13}, "gap_eV": {"r²SCAN+rVV10": 0.12, "HSE06-D3(BJ)": 0.32}, "dipole_e_Å": -0.22, "other_bonds_since_the_reactants": "Si3–Si16, Si15–Sn145, Si16–Si31 and Si32–Sn145 formed, and Si12–Sn145, Si16–Si28 and Si16–Si32 parted"}, {"state": "the path's end", "is": "a minimum", "energy_eV": 0.16, "bonded_neighbours_Å": {"Si16": "Si15 2.38, Si3 2.39, Si31 2.43", "Sn145": "Si32 2.68, Si28 2.68, Si15 2.69"}, "loewdin_charges_e": {"Si16": 0.01, "Sn145": 0.04, "mean of all atoms": 0.04}, "gap_eV": {"r²SCAN+rVV10": 0.4, "HSE06-D3(BJ)": 0.75}, "dipole_e_Å": -0.25, "other_bonds_since_the_reactants": "Si3–Si16, Si15–Sn145, Si16–Si31 and Si32–Sn145 formed, and Si12–Sn145, Si16–Si28, Si16–Si32 and Si16–Sn145 parted"}]}, "structures": {"about": "Positions in Å of the reacting groups and the atoms that hold them, with the vacuum along +z. The slab is periodic in its plane, so two bonded atoms may be printed a cell apart. The minima and saddles are r²SCAN+rVV10's.", "the path's start": "Si3 8.79 15.58 14.43; Si12 10.96 7.91 14.90; Si15 8.43 11.68 15.17; Si16 10.81 11.61 14.85; Si28 11.61 9.77 13.48; Si31 7.91 13.54 13.74; Si32 11.57 13.63 13.79; Sn145 12.33 9.86 16.17", "saddle 1": "Si3 8.50 15.56 15.04; Si12 10.71 7.77 14.41; Si15 7.48 11.70 15.12; Si16 9.69 11.71 15.27; Si28 11.62 9.80 13.70; Si31 7.89 13.66 13.71; Si32 11.62 13.61 13.70; Sn145 12.19 11.71 15.60", "saddle 2": "Si3 8.59 15.42 15.06; Si12 10.69 7.85 14.42; Si15 6.91 11.72 14.95; Si16 8.94 12.49 15.44; Si28 11.59 9.90 13.79; Si31 7.94 13.69 13.55; Si32 11.68 13.68 13.58; Sn145 11.58 11.96 15.60", "saddle 3": "Si3 8.58 15.45 15.02; Si12 10.69 7.83 14.42; Si15 7.53 11.74 14.92; Si16 9.00 13.14 15.85; Si28 11.59 9.87 13.78; Si31 7.93 13.65 13.53; Si32 11.69 13.72 13.57; Sn145 11.43 11.97 15.54", "saddle 4": "Si3 8.61 15.54 14.80; Si12 10.70 7.78 14.40; Si15 8.50 11.68 14.65; Si16 8.57 13.55 16.04; Si28 11.61 9.79 13.78; Si31 7.96 13.64 13.49; Si32 11.71 13.62 13.60; Sn145 11.08 11.92 15.52", "the path's end": "Si3 8.55 15.45 14.91; Si12 10.73 7.81 14.40; Si15 8.57 11.89 14.92; Si16 7.24 13.66 15.78; Si28 11.64 9.84 13.74; Si31 7.84 13.66 13.44; Si32 11.69 13.60 13.65; Sn145 11.18 11.77 15.54"}, "notes_on_the_results": {"doubts": ["Intermediate 1 lies 0.90 eV above the path's start. No path up to it was converged, so a higher saddle may lie there.", "The single point of saddle 3, whose energy is the one used, lies 0.07 eV below the run that made its structure, so the two are probably in different electronic states.", "The single point of saddle 4, whose energy is the one used, lies 0.06 eV below the run that made its structure, so the two are probably in different electronic states."]}, "run_times": ["relaxations with the learned potential PET-MAD and D3(BJ), 5 runs (145 atoms): 68 to 253 s each on 8 vCPUs (AMD EPYC, Intel Xeon).", "r²SCAN+rVV10 relaxation in our DFT code, with the learned potential PET-MAD choosing the steps, 10 runs (145 atoms): 60 to 182 s each on 16 vCPUs (AMD EPYC, Intel Xeon).", "r²SCAN+rVV10 single point in our DFT code, with a search for lower electronic states, 20 runs (145 atoms): 166 to 584 s each on 16 vCPUs (AMD EPYC, AMD EPYC 9755, Intel Xeon).", "search for the step's paths with the learned potential PET-MAD and D3(BJ) (145 atoms): 5,977 s on 16 vCPUs (AMD EPYC).", "r²SCAN+rVV10 search for saddles and their ends in our DFT code, with the learned potential PET-MAD choosing the steps, 2 runs (145 atoms): 5,843 to 31,478 s each on 16 vCPUs (AMD EPYC).", "rev-vdW-DF2 single point in our DFT code, with a search for lower electronic states (145 atoms): 81 s on 16 vCPUs (AMD EPYC).", "RPBE single point in our DFT code, with a search for lower electronic states (145 atoms): 123 s on 16 vCPUs (Intel Xeon).", "HSE06-D3(BJ) single point in our DFT code, with a search for lower electronic states (145 atoms): 22 s on one H100.", "rev-vdW-DF2 single points on 5 structures in our DFT code, with a search for lower electronic states (145 atoms): 1,234 s on 16 vCPUs (AMD EPYC 9755).", "RPBE single points on 5 structures in our DFT code, with a search for lower electronic states (145 atoms): 539 s on 16 vCPUs (AMD EPYC).", "HSE06-D3(BJ) single points on 5 structures in our DFT code, with a search for lower electronic states (145 atoms): 109 s on one H100.", "r²SCAN+rVV10 force constants by finite differences in our DFT code, 6 runs (145 atoms): 453 to 894 s each on 16 vCPUs (AMD EPYC, AMD EPYC 9755, Intel Xeon)."]}